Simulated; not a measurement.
{"formula": "Rb2SbB3O8", "space_group": "P2_1/c", "property": "band gap under pressure", "method": {"name": "r²SCAN, from cells of slightly less and more volume with the shape and atoms relaxed, at 0 K", "program": "dft", "known_error": "In our tests of r²SCAN on nine mostly stiff crystals without moments, the gap's dE/d ln V was on average 1.0 eV from the measured one and its dE/dP 7 meV per GPa, though a soft crystal's error per GPa can be many times that."}, "notes": ["The slopes leave out spin–orbit coupling, which can change them.", "The remaining notes are on the crystal's structure and ground state.", "The gap in r²SCAN is typically 20 to 30% too narrow, by our tests."], "caution": "Some of these results are doubtful; see the notes after them.", "values": {"gap_slope_with_pressure_meV_per_GPa": null, "gap_slope_with_log_volume_eV": null, "least_direct_gap_slope_with_log_volume_eV": null, "hydrostatic_bulk_modulus_GPa": 55.1}, "structure": {"cell": {"a": 5.97, "b": 11.368, "c": 11.376, "beta": 103.67}, "sites": [["Rb", "4e", 0.2103, 0.0995, 0.416], ["Rb", "4e", 0.2504, 0.0977, 0.0175], ["Sb", "4e", 0.3695, 0.6902, 0.7193], ["B", "4e", 0.0989, 0.1666, 0.7073], ["B", "4e", 0.2423, 0.7405, 0.4468], ["B", "4e", 0.3332, 0.5237, 0.2046], ["O", "4e", 0.0155, 0.736, 0.9015], ["O", "4e", 0.0479, 0.6526, 0.7068], ["O", "4e", 0.1507, 0.0499, 0.6631], ["O", "4e", 0.2907, 0.641, 0.1806], ["O", "4e", 0.3094, 0.2276, 0.7701], ["O", "4e", 0.3078, 0.6614, 0.5416], ["O", "4e", 0.4159, 0.7153, 0.8979], ["O", "4e", 0.4506, 0.5175, 0.7403]], "relaxed_in": "r²SCAN", "starting_structure": "a measured one from the Crystallography Open Database"}, "ground_state": {"method": "r²SCAN", "program": "dft", "energy_above_hull_meV_per_atom": 0, "band_gap_eV": 4.51, "band_gap_with_spin_orbit_eV": 4.51, "magnetic_order": "none"}, "notes_on_the_results": {"notes": ["With 2% less and more volume (steps of 0.02 in ln V), and the shape and atoms relaxed, the pressure changes by +1.12 and −1.09 GPa, which is a bulk modulus of 55.1 GPa. Each 1% of volume changes a by 0.22%, b by 0.34% and c by 0.53%, and the angles too.", "The r²SCAN gap changes by +84 meV when squeezed and by −117 meV when stretched. Those make no single slope. The squeezed side alone gives a dE/d ln V of −4.18 eV and the stretched side −5.85, and neither counts as a result.", "The least direct gap changes by +71 meV when squeezed and by −91 meV when stretched. Those make no single slope. The squeezed side alone gives a dE/d ln V of −3.57 eV and the stretched side −4.55, and neither counts as a result."]}, "run_times": {"this_property": ["r²SCAN relaxation in a fixed cell, 7 runs (56 atoms, 56 k-points): from 25 s (4 steps) to 2.9 min (7 steps) on 16 vCPUs, summing to 11 min.", "r²SCAN single point with band energies, 3 runs (56 atoms): from 21 s (12 k-points, bands at 23 k-points) to 37 s (16 k-points, bands at 57 k-points) on 16 vCPUs (Intel Xeon), summing to 86 s.", "Together these used 3.4 vCPU-hours."]}}